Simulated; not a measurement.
{"formula": "Cr2Pt9Zn", "space_group": "P4/mmm", "property": "magnetic moments under pressure", "method": {"name": "r²SCAN, from cells of slightly less and more volume with the shape and atoms relaxed, at 0 K", "program": "dft", "known_error": "In our tests of r²SCAN on three strongly magnetic metals, the net moment's fall with pressure was within 12% of the measured one in two of them, but three times too small in YFe₂, and in 29 crystals whose d ln m/d ln V was 1 or more, another meta-GGA found no magnetic order in half, and typically differed by a factor of two in the rest."}, "notes": ["The values leave out spin–orbit coupling.", "The remaining notes are on the crystal's structure and ground state.", "r²SCAN can give a metal moments that are too large, or that the real one lacks, and can choose the wrong order."], "caution": "The crystal's structure or ground state is in some doubt; see the notes after the results.", "values": {"log_moment_slope_with_log_volume": 0.75, "hydrostatic_bulk_modulus_GPa": 236}, "structure": {"cell": {"a": 3.9, "c": 11.67}, "sites": [["Cr", "2g", 0, 0, 0.3331], ["Pt", "1c", 0.5, 0.5, 0], ["Pt", "2e", 0, 0.5, 0.5], ["Pt", "2h", 0.5, 0.5, 0.3331], ["Pt", "4i", 0, 0.5, 0.1672], ["Zn", "1a", 0, 0, 0]], "relaxed_in": "r²SCAN", "starting_structure": "a calculated one from the Alexandria database"}, "ground_state": {"method": "r²SCAN", "program": "dft", "energy_above_hull_meV_per_atom": 0, "magnetic_order": "antiferromagnetic"}, "notes_on_the_results": {"notes": ["With 2% less and more volume (steps of 0.02 in ln V), and the shape and atoms relaxed, in the same magnetic order, the pressure changes by +4.97 and −4.47 GPa, which is a bulk modulus of 236 GPa. Each 1% of volume changes a by 0.34% and c by 0.33%.", "The integral of the spin density's size, which is 0.63 μB per atom, changes by −1.53% when squeezed and by +1.49% when stretched, so d ln m/d ln V is 0.75.", "The remaining notes are on the crystal's structure and ground state.", "A non-collinear magnetic order, of which none was calculated, is likely to be lower.", "In its magnetic order, a distortion shifts atoms by up to 0.03 Å, which is averaged out in the structure that is given."]}, "run_times": {"this_property": ["r²SCAN relaxation in a fixed cell, 6 runs (48 atoms, 162 k-points, spin-polarised): from 3.1 min (2 steps) to 13 min (4 steps) on 16 vCPUs, summing to 48 min."]}}